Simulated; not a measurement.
{"property": "hyperfine couplings of a paramagnetic defect, as ESR and ENDOR would see them", "host": "crystalline InGaZnO₄, with Ga and Zn ordered in rows", "formula": "InGaZnO4", "defect": "F on a site of O next to Li on a site of Zn", "symbol": "F_O–Li_Zn", "charge": 2, "spin_S": "1", "lies_on": "site 4 of O's 4 kinds (3 In and 1 Zn at a mean 2.12 Å in the crystal)", "method": "Every coupling is calculated by DFT, and not measured, in the plane-wave PAW program VASP 6.6.1 (a patched build), with the tensors as in Szász, Hornos, Marsman and Gali (Phys. Rev. B 88, 075202). Each is under its method's name: the screened hybrid HSE06; DD-PBE0, an unscreened hybrid with a share of 1/ε∞ = 0.247 of exact exchange (with ε∞ from r²SCAN in our DFT code); the meta-GGA r²SCAN; or the GGA PBEsol. With less exact exchange a trapped carrier tends to spread further. The cell has 168 sites, on r²SCAN's lattice from our DFT code, with the Γ point alone, a cutoff of 435 eV and the PAW files F, Ga_d_GW, In_d, Li_sv_GW, O and Zn_GW. The starting structure and the spin came from an earlier search over sites, shapes and spins, in r²SCAN and HSE06 in our DFT code. HSE06 relaxed it at that spin, aiming at forces under 0.05 eV/Å. Each method was then made self-consistent at that one structure and spin, from HSE06's orbitals. The contact term includes VASP's perturbative term for the core's polarisation at F and O, which VASP finds with a GGA's potential in every method. It leaves out the frozen core's polarisation at Ga, In and Zn. No zero-field splitting is given, since this method can't give one for spins on heavier atoms or on separate anions. The calculation is scalar-relativistic, with no spin–orbit coupling, and so has no g shift and no orbital term. It has no vibrations either. Nuclear spins, moments and abundances are from EasySpin's table, after Stone (IAEA INDC(NDS)-0658 and 0650). For Zn the quadrupole moment is from Stone's later table (INDC(NDS)-0833).", "lab_check": "For nuclei other than transition-metal guests' own, the method passed its check against 73 measured couplings of 45 centres: HSE06's median error in a coupling's size was 7%, with 65 within 30%. DD-PBE0's was 7%, r²SCAN's 10% and PBEsol's 19%. HSE06's median error in 16 measured quadrupole couplings' sizes was 8%, and 58 of 71 centres had the point group of their source's model. Signs weren't checked, and many of the measured values were read from abstracts or from others' tables. Another 8 measured centres have no finished calculation.", "known_error": "In tests in HSE06 on a few centres, the largest coupling of the atom with the most spin changed by up to 7% in a cell twice as large (5 centres, in SiC, AlN, Si₃N₄ and HfO₂), by up to 3% with a higher cutoff and finer grids (9 centres), and by under 1% when relaxed further (10). In the first two of those tests, weaker couplings changed by up to 11% and 6%. All of those were at the Γ point. For five more centres in smaller cells of InGaZnO₄, In₂O₃ and ZnO, three of them at a mean-value point, the higher cutoff and finer grids changed none by over 4%. In narrower gaps the spin reaches further, and the errors are larger: for Se⁺ in Si, in PBEsol, 512 sites on a mesh changed the nearest Si's coupling by about 20%, and a weaker one by over a factor of two. Each PAW file was tested on a few small radicals or free ions, against all-electron X2C in PySCF in the same functional, with the coupling's operator by our own code. Each isotope below has VASP's error in a for the worst test with s-like spin, and for the worst with pure p or d spin, whose a comes from polarisation alone, where there was such a test. Those errors are percentages of the all-electron HSE06 value, and a positive one lies on the side away from zero. With p or d spin, much of r²SCAN's and PBEsol's difference from HSE06 in a is this error in the core's treatment, so b and the atoms' spins compare the functionals more fairly. The field gradients weren't tested in that way. Quadrupole couplings of B, Zn, Ga, Ge and In may be somewhat off. Searching 61 defects again, with three times the random moves, found a lower state at 7 of their 183 stable charges (4%).", "definitions": "Couplings are for H = S·A·I, with the state's whole spin S, and include the sign of the isotope's magnetic moment. The isotropic part a is the contact term. The axial part b is half of the dipolar principal value of largest size, so an axial tensor has a + 2b along its axis and a − b across it. At g = 2, 28.0 MHz splits a line by 1 mT. Vzz is the electric field gradient's principal value of largest size, and η is |Vxx − Vyy|/|Vzz|. In the methods other than HSE06, b and Vzz are from the principal values whose axes lie nearest to HSE06's. An atom's spin is the net spin, in electrons, of all the space that is nearer to it than to any other atom, so a vacancy's is shared among its neighbours. The parts by angular momentum are those within its PAW sphere, which misses much of a diffuse orbital and can take in some of a neighbour's. Places are in Å from the defect's middle. They and the axes are in the Cartesian frame of the primitive cell below. A small v is a vacancy.", "notes": ["The quadrupole coupling of Li may be somewhat too large. "], "structure_in_HSE06": {"in_words": "One F lies on a 4-fold site of O, with 1 Li at 2.04 Å, 3 In at 2.29 to 2.33 Å and 5 O at 2.79 to 2.86 Å. One Li lies on a 5-fold site of Zn, with 4 O at 1.87 to 2.11 Å and 1 F at 2.04 Å. Those two atoms are 2.04 Å apart.", "atoms_as_element_x_y_z_spin": ["F -0.03 -0.06 -1.02 0.01", "Li 0.03 0.06 1.02 -0.01", "O 0.09 1.91 1.27 0.00", "O 1.73 -0.92 0.96 0.85", "O -1.73 -1.05 1.02 0.81", "O 0.13 -0.06 3.12 0.04", "In -1.70 -1.02 -2.24 0.00", "In 0.02 1.96 -2.18 0.00", "In 1.73 -1.02 -2.21 0.00", "O 1.64 0.91 -3.07 0.00", "O -1.60 0.90 -3.20 0.00", "O 0.01 -1.90 -3.20 0.00", "Ga 0.07 1.88 3.34 0.00"]}, "spin_on_all_atoms_by_element": {"HSE06": {"F": 0.01, "Ga": -0.04, "In": -0.01, "Li": -0.01, "O": 2.03, "Zn": 0.01}, "DD-PBE0": {"F": 0.01, "Ga": -0.04, "In": -0.01, "Li": -0.01, "O": 2.03, "Zn": 0.01}, "r²SCAN": {"F": 0.01, "Ga": -0.04, "In": -0.01, "Li": -0.01, "O": 1.98, "Zn": 0.06}, "PBEsol": {"F": 0.01, "Ga": -0.03, "In": 0.0, "Li": 0.0, "O": 1.89, "Zn": 0.14}}, "isotopes": {"¹⁹F": {"I": "1/2", "γ/2π_MHz/T": 40.078, "natural_abundance_percent": 100.0, "tests_on_radicals": {"with s-like spin": {"all_electron_a_in_HSE06_MHz": 999, "VASP's_error_percent": {"HSE06": -1, "r²SCAN": 7, "PBEsol": 0}}, "with pure p spin": {"all_electron_a_in_HSE06_MHz": 153, "VASP's_error_percent": {"HSE06": 32, "r²SCAN": 205, "PBEsol": 59}}, "VASP's_error_in_b_in_HSE06_percent": 1}}, "⁷Li": {"I": "3/2", "γ/2π_MHz/T": 16.548, "Q_barn": -0.04, "natural_abundance_percent": 92.41, "tests_on_radicals": {"with s-like spin": {"all_electron_a_in_HSE06_MHz": 385, "VASP's_error_percent": {"HSE06": -5, "r²SCAN": -7, "PBEsol": -4}}}}, "¹⁷O": {"I": "5/2", "γ/2π_MHz/T": -5.774, "Q_barn": -0.0256, "natural_abundance_percent": 0.038, "tests_on_radicals": {"with s-like spin": {"all_electron_a_in_HSE06_MHz": -275, "VASP's_error_percent": {"HSE06": 3, "r²SCAN": 15, "PBEsol": 6}}, "with pure p spin": {"all_electron_a_in_HSE06_MHz": -58.8, "VASP's_error_percent": {"HSE06": 5, "r²SCAN": 69, "PBEsol": 19}}, "VASP's_error_in_b_in_HSE06_percent": 2}}, "⁶⁹Ga": {"I": "3/2", "γ/2π_MHz/T": 10.248, "Q_barn": 0.171, "natural_abundance_percent": 60.108, "tests_on_radicals": {"with s-like spin": {"all_electron_a_in_HSE06_MHz": 1783, "VASP's_error_percent": {"HSE06": -1, "r²SCAN": -3, "PBEsol": 0}}, "with pure p spin": {"all_electron_a_in_HSE06_MHz": -310, "VASP's_error_percent": {"HSE06": 22, "r²SCAN": 31, "PBEsol": 5}}, "VASP's_error_in_b_in_HSE06_percent": -2}}, "¹¹⁵In": {"I": "9/2", "γ/2π_MHz/T": 9.386, "Q_barn": 0.77, "natural_abundance_percent": 95.71, "tests_on_radicals": {"with s-like spin": {"all_electron_a_in_HSE06_MHz": 3007, "VASP's_error_percent": {"HSE06": -3, "r²SCAN": 0, "PBEsol": 1}}, "with pure p spin": {"all_electron_a_in_HSE06_MHz": -489, "VASP's_error_percent": {"HSE06": -3, "r²SCAN": 2, "PBEsol": -2}}, "VASP's_error_in_b_in_HSE06_percent": 0}}, "⁶⁷Zn": {"I": "5/2", "γ/2π_MHz/T": 2.669, "Q_barn": 0.122, "natural_abundance_percent": 4.1, "tests_on_radicals": {"with s-like spin": {"all_electron_a_in_HSE06_MHz": 577, "VASP's_error_percent": {"HSE06": -2, "r²SCAN": -1, "PBEsol": 0}}, "VASP's_error_in_b_in_HSE06_percent": 3}}}, "about_the_shells": "No symmetry was imposed on the runs. The approximate point group has those of the crystal's operations that keep the nearby atoms within 0.07 Å (0.2 Å in a flexible network, if its bonds match), and the main spins and their couplings within 15%, in HSE06 or on a mesh if one was run. Spins and tensors are averaged over it, since the supercell and its k-point often have less symmetry than the defect. Where they split like nuclei by more than that, the group found is too low. A shell is the nuclei of one element that lie about as far from the defect's middle and whose principal values match within about 5% of the largest, by symmetry or by chance. Its values are their mean, and its place, neighbours and axis are those of one of them. Only the defect's own atoms, those with the most spin and the most strongly coupled are given, and none that lies nearly as close to the defect's image in the next cell. The values are for one frozen structure, whose spin can be gathered on fewer atoms than ESR finds. A real centre that hops or tunnels between like distortions shows their average, and one on another of the host's sites may differ.", "approximate_point_group": "C1", "shells": [{"nucleus": "¹⁹F", "count": 1, "role": "the defect's own", "place_Å": "-0.03 -0.06 -1.02", "from_the_nearest_atom_with_the_most_spin_Å": 2.79, "neighbours": "1 Li at 2.04 Å and 3 In at 2.29 to 2.33 Å", "spin_on_each_atom": {"HSE06": 0.007, "DD-PBE0": 0.007, "r²SCAN": 0.006, "PBEsol": 0.006}, "spin_in_its_sphere_in_HSE06": {"p": 0.008}, "isotropic_a_MHz": {"HSE06": -0.04, "DD-PBE0": 0.22, "r²SCAN": -1.83, "PBEsol": -3.78}, "core's_part_of_a_in_HSE06_MHz": -5.72, "axial_b_MHz": {"HSE06": -5.55, "DD-PBE0": -5.57, "r²SCAN": -5.1, "PBEsol": -3.96}, "principal_values_in_HSE06_MHz": [-11.1, 10.4, 0.66]}, {"nucleus": "⁷Li", "count": 1, "role": "the defect's own", "place_Å": "0.03 0.06 1.02", "from_the_nearest_atom_with_the_most_spin_Å": 1.96, "neighbours": "4 O at 1.87 to 2.11 Å and 1 F at 2.04 Å", "spin_on_each_atom": {"HSE06": -0.008, "DD-PBE0": -0.007, "r²SCAN": -0.008, "PBEsol": -0.004}, "spin_in_its_sphere_in_HSE06": {"s": -0.001, "p": -0.001}, "isotropic_a_MHz": {"HSE06": -2.77, "DD-PBE0": -2.78, "PBEsol": -1.49}, "axial_b_MHz": {"HSE06": 1.53, "DD-PBE0": 1.54, "r²SCAN": 1.27, "PBEsol": 0.92}, "principal_values_in_HSE06_MHz": [-5.0, -3.6, 0.29], "axis_of_b_in_HSE06": "1.00 -0.07 -0.01", "quadrupole_coupling_eQVzz/h_MHz": {"HSE06": 0.13, "DD-PBE0": 0.13, "r²SCAN": 0.12, "PBEsol": 0.1}}, {"nucleus": "¹⁷O", "count": 2, "role": "the one with the most spin in HSE06", "place_Å": "1.73 -0.92 0.96", "neighbours": "1 Ga at 1.91 Å, 1 Li at 1.96 Å and 1 Zn at 2.03 Å", "spin_on_each_atom": {"HSE06": 0.828, "DD-PBE0": 0.83, "r²SCAN": 0.681, "PBEsol": 0.49}, "spin_in_its_sphere_in_HSE06": {"s": 0.012, "p": 0.67}, "isotropic_a_MHz": {"HSE06": -25.6, "DD-PBE0": -25.3, "r²SCAN": -42.8, "PBEsol": -10.2}, "core's_part_of_a_in_HSE06_MHz": 53.8, "axial_b_MHz": {"HSE06": -62.8, "DD-PBE0": -63.1, "r²SCAN": -52.3, "PBEsol": -36.3}, "principal_values_in_HSE06_MHz": [-151, 37.6, 36.8], "axis_of_b_in_HSE06": "0.01 0.05 1.00", "quadrupole_coupling_eQVzz/h_MHz": {"HSE06": -13.2, "DD-PBE0": -13.3, "r²SCAN": -9.97, "PBEsol": -5.62}, "η_in_HSE06": 0.37}, {"nucleus": "⁶⁹Ga", "count": 1, "place_Å": "3.39 0.03 0.91", "from_the_nearest_atom_with_the_most_spin_Å": 1.91, "neighbours": "5 O at 1.87 to 2.11 Å", "spin_on_each_atom": {"HSE06": -0.011, "DD-PBE0": -0.011, "r²SCAN": -0.011, "PBEsol": -0.007}, "spin_in_its_sphere_in_HSE06": {"s": -0.005, "p": -0.011, "d": -0.001}, "isotropic_a_MHz": {"HSE06": -40.8, "DD-PBE0": -40.5, "r²SCAN": -40.3, "PBEsol": -35.6}, "axial_b_MHz": {"HSE06": 0.52, "DD-PBE0": 0.52, "r²SCAN": 0.54, "PBEsol": 0.18}, "principal_values_in_HSE06_MHz": [-41.8, -40.9, -39.8], "quadrupole_coupling_eQVzz/h_MHz": {"HSE06": -16.1, "DD-PBE0": -16.1, "r²SCAN": -14.0, "PBEsol": -10.8}, "η_in_HSE06": 0.7}, {"nucleus": "⁶⁹Ga", "count": 2, "place_Å": "-1.66 -3.01 0.91", "from_the_nearest_atom_with_the_most_spin_Å": 1.97, "neighbours": "5 O at 1.85 to 2.09 Å", "spin_on_each_atom": {"HSE06": -0.011, "DD-PBE0": -0.01, "r²SCAN": -0.009, "PBEsol": -0.006}, "spin_in_its_sphere_in_HSE06": {"s": -0.004, "p": -0.009, "d": -0.001}, "isotropic_a_MHz": {"HSE06": -33.5, "DD-PBE0": -33.2, "r²SCAN": -31.2, "PBEsol": -25.6}, "axial_b_MHz": {"HSE06": 0.54, "DD-PBE0": 0.53, "r²SCAN": 0.44, "PBEsol": 0.16}, "principal_values_in_HSE06_MHz": [-34.5, -33.6, -32.4], "quadrupole_coupling_eQVzz/h_MHz": {"HSE06": 22.3, "DD-PBE0": 22.4, "r²SCAN": 17.8, "PBEsol": 14.8}, "η_in_HSE06": 0.71}, {"nucleus": "¹¹⁵In", "count": 1, "place_Å": "0.01 -3.86 -2.12", "from_the_nearest_atom_with_the_most_spin_Å": 4.56, "neighbours": "6 O at 2.14 to 2.23 Å", "spin_on_each_atom": {"HSE06": -0.001, "DD-PBE0": -0.001, "r²SCAN": -0.001, "PBEsol": 0.0}, "spin_in_its_sphere_in_HSE06": {"s": -0.001, "d": 0.001}, "isotropic_a_MHz": {"HSE06": -14.8, "DD-PBE0": -14.2, "r²SCAN": -23.3, "PBEsol": -20.9}, "axial_b_MHz": {"HSE06": 0.23, "DD-PBE0": 0.23, "r²SCAN": 0.35, "PBEsol": 0.35}, "principal_values_in_HSE06_MHz": [-15.2, -14.8, -14.3], "quadrupole_coupling_eQVzz/h_MHz": {"HSE06": 160, "DD-PBE0": 160, "r²SCAN": 151, "PBEsol": 154}, "η_in_HSE06": 0.86}, {"nucleus": "¹⁷O", "count": 1, "place_Å": "3.19 -0.09 3.01", "from_the_nearest_atom_with_the_most_spin_Å": 2.65, "neighbours": "2 Ga at 1.86 to 2.11 Å and 2 Zn at 2.04 to 2.05 Å", "spin_on_each_atom": {"HSE06": 0.053, "DD-PBE0": 0.053, "r²SCAN": 0.067, "PBEsol": 0.062}, "spin_in_its_sphere_in_HSE06": {"s": 0.001, "p": 0.049}, "isotropic_a_MHz": {"HSE06": -2.58, "DD-PBE0": -2.54, "r²SCAN": -3.04, "PBEsol": 0.13}, "core's_part_of_a_in_HSE06_MHz": 4.15, "axial_b_MHz": {"HSE06": -5.0, "DD-PBE0": -4.98, "r²SCAN": -6.0, "PBEsol": -4.95}, "principal_values_in_HSE06_MHz": [-12.6, 2.49, 2.35], "axis_of_b_in_HSE06": "0.60 0.33 0.73", "quadrupole_coupling_eQVzz/h_MHz": {"HSE06": -2.84, "DD-PBE0": -2.84, "r²SCAN": -2.69, "PBEsol": -2.58}, "η_in_HSE06": 0.44}, {"nucleus": "⁶⁷Zn", "count": 1, "place_Å": "-1.58 -0.97 3.56", "from_the_nearest_atom_with_the_most_spin_Å": 2.55, "neighbours": "4 O at 1.93 to 1.99 Å", "spin_on_each_atom": {"HSE06": 0.008, "DD-PBE0": 0.008, "r²SCAN": 0.022, "PBEsol": 0.028}, "spin_in_its_sphere_in_HSE06": {"s": -0.005, "p": -0.005, "d": 0.018}, "isotropic_a_MHz": {"HSE06": -9.01, "DD-PBE0": -8.94, "r²SCAN": -9.85, "PBEsol": -6.11}, "axial_b_MHz": {"HSE06": 0.95, "DD-PBE0": 0.95, "r²SCAN": 1.71, "PBEsol": 1.79}, "principal_values_in_HSE06_MHz": [-10.2, -9.74, -7.11], "axis_of_b_in_HSE06": "-0.08 -0.03 1.00", "quadrupole_coupling_eQVzz/h_MHz": {"HSE06": -5.59, "DD-PBE0": -5.6, "r²SCAN": -4.89, "PBEsol": -4.62}, "η_in_HSE06": 0.38}], "agreement_between_methods": {"about": "Each is against HSE06. The overlap is 1 − Σ|s − s′|/Σ(|s| + |s′|) over all atoms, and is 1 where their spins are the same. The counts and the mean are over the shells above that have a principal value of 5 MHz or more in HSE06, and the mean is of the changes' sizes, in the principal value whose axis lies nearest to that of HSE06's largest. DD-PBE0 has nearly HSE06's share of exact exchange in this host, so their agreement is little test.", "DD-PBE0": {"overlap_of_the_atoms'_spins": 1.0, "shells_with_the_same_sign_of_a": "6 of 7", "same_strongest_shell": true, "mean_change_in_the_largest_principal_value_percent": 1}, "r²SCAN": {"overlap_of_the_atoms'_spins": 0.86, "shells_with_the_same_sign_of_a": "7 of 7", "same_strongest_shell": true, "mean_change_in_the_largest_principal_value_percent": 16}, "PBEsol": {"overlap_of_the_atoms'_spins": 0.66, "shells_with_the_same_sign_of_a": "6 of 7", "same_strongest_shell": true, "mean_change_in_the_largest_principal_value_percent": 24}}, "host_crystal": {"space_group": "P2/m", "primitive_cell_Å": ["6.6346 0.0248 0.0275", "-1.6479 2.8543 0.0000", "1.6985 0.9806 8.6074"], "supercell_matrix": [[-2, -3, 1], [0, 3, -1], [-1, -3, -1]], "nearest_image_Å": 13.2}, "run_times": ["a rough start in PBEsol or PBEsol+U, an HSE06 relaxation, and the couplings in HSE06 and then in the three other methods, in VASP (168 atoms): 5,770 s on 32 vCPUs (AMD EPYC)."]}